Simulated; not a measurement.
{"formula": "ScNi6Al6", "space_group": "Immm", "property": "magnetic ground state among collinear orders", "method": {"name": "r²SCAN", "program": "dft", "known_error": "On metals of V to Ni other than oxides and halides in our tests, it told rightly whether a magnet has a net moment or is an antiferromagnet in 82 of 96, made strong magnets' net moments 14% too large on average, and gave moments to 13 of 22 that have no magnetic order. Its competing phases and elements may have used any of our builds. Put on one zero, their energies agreed within 0.13 meV per atom in nine of ten, but about one magnetic run in fifty ended in another state."}, "notes": ["The moments are spins alone, and a site's is that within a sphere whose radius is about 0.4 of its atom's shortest bond.", "A label such as Ni1 counts that element's sites, in the structure's order.", "The polarisation is averaged over about 0.1 eV."], "caution": "Some of these results are doubtful; see the notes after them.", "values": {"magnetic_order": "ferromagnetic", "kind_of_order_is_decided_in_this_method": false, "net_moment_μB_per_formula_unit": 0.46, "magnetisation_T": 0.032, "site_moments_μB": {"Ni1": 0.1, "Ni2": 0.08}, "spin_polarisation_at_fermi_level_percent": 17, "list_of_orders": [{"order": "parallel spins", "energy_meV_per_magnetic_atom": 0}, {"order": "no moments", "energy_meV_per_magnetic_atom": 1.0}]}, "structure": {"cell": {"a": 4.867, "b": 8.175, "c": 8.463}, "sites": [["Sc", "2a", 0, 0, 0], ["Ni", "4h", 0, 0.2659, 0.5], ["Ni", "8k", 0.25, 0.25, 0.25], ["Al", "4g", 0, 0.3366, 0], ["Al", "4i", 0, 0, 0.3446], ["Al", "4j", 0.5, 0, 0.1869]], "relaxed_in": "r²SCAN", "starting_structure": "a calculated one from the Alexandria database"}, "ground_state": {"method": "r²SCAN", "program": "dft", "energy_above_hull_meV_per_atom": 61}, "notes_on_the_results": {"notes": ["By their coarse meshes of k-points, the list's energies can be several meV off.", "The magnetic order is undecided, since the lowest states are too close to rank with confidence. One of them has no moments, and the values are for another. DFT often gives a metal weak moments that the real one lacks, so this one's may not be real.", "No state is clearly lower than this one, of those found from seven collinear starts. The list's distances and energies, per Ni, are from rougher runs with fewer k-points, on the structure relaxed from parallel spins. With the full k-points, and relaxed only where that promised a gain, the best other state lies 0.6 meV per Ni higher. One rougher run, whose opposed spins are slight within the atomic spheres, ended 0.4 meV per Ni above parallel spins, and isn't counted among the other states."]}}